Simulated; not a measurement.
{"formula": "Tl2PmDyS4", "space_group": "P2/m", "property": "band gap", "method": {"name": "HSE06, without phonons or spin–orbit coupling, but for the values that name the coupling", "program": "our DFT code", "known_error": "In our tests on six semiconductors with 4f electrons in the core, HSE06's gap was narrower than the measured one, mostly an edge of absorption, by 0.35 eV on average and by up to 0.6."}, "notes": ["Real 4f levels can lie within the gap, and absorb light below it.", "Coordinates of k are in the reciprocal axes of the conventional cell.", "The remaining notes are on the crystal's structure and ground state.", "Pm and Dy are calculated as trivalent, with their 4f electrons held in the core, so those moments and levels are left out. Their PAW files are pslibrary's, regenerated with an added f projector that was set by agreement with VASP.", "The ground state's values with spin–orbit coupling are our DFT code's without it, plus the changes that VASP finds in r²SCAN, since our DFT code can't add it with our PAW files that hold 4f electrons in the core."], "structure": {"cell": {"a": 7.013, "b": 4.047, "c": 7.805, "beta": 107.41}, "sites": [["Tl", "1a", 0, 0, 0], ["Tl", "1e", 0.5, 0.5, 0], ["Pm", "1f", 0, 0.5, 0.5], ["Dy", "1g", 0.5, 0, 0.5], ["S", "2m", 0.2416, 0, 0.7044], ["S", "2n", 0.2728, 0.5, 0.2987]], "relaxed_in": "r²SCAN+rVV10", "starting_structure": "a calculated one from the Alexandria database"}, "values": {"band_gap_eV": 2.12, "gap_type": "indirect", "valence_top_at": "zone-boundary point k = (0, 0, 0.5)", "conduction_bottom_at": "zone-boundary point k = (0.5, 0.5, −0.5)", "least_direct_gap_eV": 2.26, "least_direct_gap_at": "zone-boundary point k = (0, 0, 0.5)", "band_gap_with_spin_orbit_eV": 2.04, "least_direct_gap_with_spin_orbit_eV": 2.24}, "ground_state": {"method": "r²SCAN+rVV10", "program": "our DFT code", "energy_above_hull_meV_per_atom": 3, "band_gap_eV": 1.72, "band_gap_with_spin_orbit_eV": 1.65, "magnetic_order_without_4f_moments": "none"}, "notes_on_the_results": {"notes": ["The gap with spin–orbit coupling is HSE06's, less the 0.08 eV that the coupling takes from the gap in VASP's r²SCAN on this structure. That is only an estimate. The least direct gap with it is estimated in the same way. The coupling can't be added in our DFT code, since our PAW files with 4f electrons in the core are only scalar-relativistic."]}, "run_times": {"this_property": ["Our DFT code, HSE06 single point with band energies (8 atoms, 50 k-points, bands at 5 k-points): 1.9 min on 16 vCPUs (Intel Xeon)."]}}